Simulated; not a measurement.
{"formula": "Y4CAs", "space_group": "C2/c", "property": "Bader charges", "method": {"name": "r²SCAN+rVV10, with Bader's analysis of the density", "program": "our DFT code", "known_error": "In our tests on over 100 crystals, our DFT code's and VASP's mean charges of an element differed by 0.01 e in the median, and by about 0.3 e at most, in perchlorates, where our DFT code's match a calculation with all the electrons."}, "notes": ["Sites are numbered by element in the order of the structure's list, and are given only where an element's atoms differ by 0.05 e or more.", "A Bader charge is not an oxidation state: in a salt it's usually smaller, and in an alloy it also counts how the atoms share the space.", "Our own script averages the atoms' charges, and gives any maximum of the density on a bond between two like atoms of a non-metal or metalloid to those atoms.", "Electrons between the atoms, as in an electride, count as an atom's unless the density has a maximum there.", "The remaining notes are on the crystal's structure and ground state.", "r²SCAN+rVV10 can give a metal moments that are too large, or that the real one lacks, and can choose the wrong order."], "caution": "The crystal's structure or ground state is in some doubt; see the notes after the results.", "values": {"mean_charges_e": {"Y": 1.13, "C": -2.44, "As": -2.08}, "charges_of_unlike_sites_e": {"Y1": 0.76, "Y2": 1.5}, "mean_basin_volumes_Å3": {"Y": 24.1, "C": 22.0, "As": 35.4}}, "structure": {"cell": {"a": 7.809, "b": 14.735, "c": 6.495, "beta": 124.67}, "sites": [["Y", "8f", 0.1976, 0.1887, 0.2235], ["Y", "8f", 0.2219, 0.0554, 0.7155], ["C", "4e", 0, 0.0633, 0.25], ["As", "4e", 0, 0.5797, 0.25]], "relaxed_in": "r²SCAN+rVV10", "starting_structure": "a calculated one from the Alexandria database"}, "ground_state": {"method": "r²SCAN+rVV10", "program": "our DFT code", "energy_above_hull_meV_per_atom": 94, "magnetic_order": "ferromagnetic", "kind_of_order_is_decided_in_this_method": false}, "notes_on_the_results": {"notes": ["The remaining notes are on the crystal's structure and ground state.", "The magnetic order is undecided, since a rougher run with opposed spins, which are slight within the atomic spheres, ended near or below parallel spins and wasn't followed up."]}, "run_times": {"this_property": ["Our DFT code, r²SCAN+rVV10 single point with Bader charges (12 atoms, 320 k-points, spin-polarised): 89 s on 16 vCPUs (Intel Xeon)."]}}